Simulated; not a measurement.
{"guest": "Mg", "face": "Ir(100)", "about": "Mg in place of Ir, from the face inwards. That bears on whether it gathers at the face of a growing film of Ir, or is buried in it. The real clean face rebuilds into a denser layer, for which this cell has no room.", "method": "Plane-wave PAW DFT in VASP 6.6.1, with its usual datasets at 450 eV. rev-vdW-DF2 made the structures, from the proposals of the learned potential PET-MAD. RPBE, BEEF-vdW and r²SCAN+rVV10 are single points on those, with all lengths scaled to each one's own lattice. The face is an ideal one, in a small cell with no other defect, and energies are electronic unless they say otherwise. The slab is Ir48, 9.6 Å thick with its lowest 16 atoms held, in a cell of 0.60 nm² by 23.2 Å. Its k-mesh is 3×3 for structures and 5×5 for energies, which are extrapolated from a Gaussian smearing of 0.2 eV, and have a dipole correction. The slab's runs have no spin, and each state was tested for a magnet from one start in rev-vdW-DF2. Against rev-vdW-DF2's, lengths are +0.7% in RPBE, +0.6% in BEEF-vdW, -0.4% in r²SCAN+rVV10. The guest is counted from solid Mg, and the atom that it replaces from solid Ir.", "search": "One Ir atom was replaced in each of 3 of its planes. At each site, PET-MAD relaxed 32 starts up to 1.5 Å off the site, and DFT the lowest one or two that stayed within 2.4 Å of it and left the other atoms on theirs. Any structure in which whole planes of the film had slid was set aside, even if lower, since these values are for the unfaulted film. The guest may be lower between the atoms, on top of the face, or where a neighbour has filled the site, none of which is sought here, and nor is any barrier.", "known_errors": ["Our check against measurements, mostly quoted ones, had only lone atoms in pure metals, with no halogen and only two on a lattice site. It added the interstitials' zero-point energies. For the deepest H's energy against the enthalpy of solution in the bulk, in 14 cases (H), rev-vdW-DF2 was off by a mean 0.11 eV (24% of their mean size), and by 21% in the changes between them, which met our mark. The first figure is 42% in RPBE, 52% in BEEF-vdW and 23% in r²SCAN+rVV10. For the face's state against the deepest, beside the enthalpy of segregation, in 15 cases (C, S, Si and H), rev-vdW-DF2 was off by a mean 0.29 eV (23% of their mean size), and by 56% in the changes between them, which missed our mark. The first figure is 25% in RPBE, 25% in BEEF-vdW and 30% in r²SCAN+rVV10. Those on a lattice site were off by 0.70 eV (50%) and 0.75 eV (79%), against measurements that we had marked beforehand as weak.", "In random samples, the differences between a case's states and tops moved by a mean 0.01 eV (1% of their mean size) and at most 0.10 eV, in 174 cases, with two more k-points each way in rev-vdW-DF2. Lone atoms' formation energies then moved by a mean 0.01 eV (1% of their mean size) and at most 0.14 eV, in 171 cases. The Bader charges' grid wasn't tested.", "Our DFT code, a second code with its own datasets, differed on the energies between states and tops by a mean 0.02 eV (1% of their mean size) and at most 0.14 eV, in 122 cases, and in r²SCAN+rVV10 by a mean 0.02 eV (1% of their mean size) and at most 0.15 eV, in 122 cases. It didn't repeat the formation energies.", "On lattice sites, a larger slab moved those differences in rev-vdW-DF2 by a mean 0.11 eV (13% of their mean size) and at most 0.53 eV, in 18 cases, and the formation energies by a mean 0.09 eV (5% of their mean size) and at most 0.59 eV, in 20 cases.", "Between the atoms, a larger slab moved those differences in rev-vdW-DF2 by a mean 0.08 eV (4% of their mean size) and at most 0.37 eV, in 9 cases, and the formation energies by a mean 0.05 eV (4% of their mean size) and at most 0.20 eV, in 9 cases.", "With three times the starts, on the same potential, 1 of 119 states and 1 of 15 tops were new or over 0.05 eV lower."], "sites": [{"site_under_the_outermost_atoms_Å": 0.0, "the_guest_lies": "in the site", "formation_energy_eV": {"rev-vdW-DF2": -1.67, "RPBE": -1.46, "BEEF-vdW": -1.52, "r²SCAN+rVV10": -1.72, "range": "0.26 eV, 16% of their mean size", "signs": "agree"}, "energy_over_that_at_3.8_Å_eV": {"rev-vdW-DF2": -1.12, "RPBE": -0.9, "BEEF-vdW": -0.97, "r²SCAN+rVV10": -1.04, "range": "0.22 eV, 22% of their mean size", "signs": "agree"}, "in_rev-vdW-DF2": {"move_off_the_site_Å": 0.43, "height_over_the_clean_face's_outermost_atoms_Å": 0.43, "nearest_neighbours_Å": {"Ir": [2.83, 2.83, 2.84, 2.84, 2.93, 2.93, 2.93, 2.93]}, "bader_charge_e": 1.45, "largest_move_of_a_film_atom_Å": 0.07, "it_and_its_neighbours_Å": "Mg 0.00 0.00 0.43; Ir 1.98 -1.98 0.00; Ir 1.98 1.98 0.00; Ir -1.98 -1.98 0.00; Ir -1.98 1.98 0.00; Ir 0.00 -1.91 -1.79; Ir -1.91 0.00 -1.79; Ir 1.91 0.00 -1.79; Ir 0.00 1.91 -1.79"}}, {"site_under_the_outermost_atoms_Å": 1.8, "the_guest_lies": "in the site", "formation_energy_eV": {"rev-vdW-DF2": -0.63, "RPBE": -0.62, "BEEF-vdW": -0.67, "r²SCAN+rVV10": -0.78, "range": "0.16 eV, 24% of their mean size", "signs": "agree"}, "energy_over_that_at_3.8_Å_eV": {"rev-vdW-DF2": -0.08, "RPBE": -0.07, "BEEF-vdW": -0.12, "r²SCAN+rVV10": -0.11, "range": "0.05 eV, of values near zero", "signs": "agree"}, "in_rev-vdW-DF2": {"move_off_the_site_Å": 0.06, "height_over_the_clean_face's_outermost_atoms_Å": -1.88, "nearest_neighbours_Å": {"Ir": [2.67, 2.67, 2.67, 2.67, 2.72, 2.72, 2.72, 2.72, 2.75, 2.75, 2.75, 2.75]}, "bader_charge_e": 1.55, "largest_move_of_a_film_atom_Å": 0.04, "it_and_its_neighbours_Å": "Mg 0.00 0.00 -1.88; Ir 0.00 1.89 0.00; Ir -1.89 0.00 0.00; Ir 1.89 0.00 0.00; Ir 0.00 -1.89 0.00; Ir 0.00 -1.95 -3.78; Ir 0.00 1.95 -3.78; Ir 1.95 0.00 -3.78; Ir -1.95 0.00 -3.78; Ir -1.94 -1.94 -1.83; Ir -1.94 1.94 -1.83; Ir 1.94 -1.94 -1.83; Ir 1.94 1.94 -1.83"}}, {"site_under_the_outermost_atoms_Å": 3.8, "the_guest_lies": "in the site", "formation_energy_eV": {"rev-vdW-DF2": -0.55, "RPBE": -0.55, "BEEF-vdW": -0.56, "r²SCAN+rVV10": -0.68, "range": "0.13 eV, 22% of their mean size", "signs": "agree"}, "in_rev-vdW-DF2": {"move_off_the_site_Å": 0.01, "height_over_the_clean_face's_outermost_atoms_Å": -3.77, "nearest_neighbours_Å": {"Ir": [2.74, 2.74, 2.74, 2.74, 2.75, 2.75, 2.75, 2.75, 2.76, 2.76, 2.76, 2.76]}, "bader_charge_e": 1.55, "largest_move_of_a_film_atom_Å": 0.03, "it_and_its_neighbours_Å": "Mg 0.00 0.00 -3.77; Ir 0.00 1.94 -5.70; Ir -1.94 0.00 -5.70; Ir 0.00 -1.94 -5.70; Ir 1.94 0.00 -5.70; Ir 0.00 -1.93 -1.80; Ir 1.93 0.00 -1.80; Ir -1.93 0.00 -1.80; Ir 0.00 1.93 -1.80; Ir 1.95 1.95 -3.76; Ir -1.95 -1.95 -3.76; Ir 1.95 -1.95 -3.76; Ir -1.95 1.95 -3.76"}}], "run_times": ["rev-vdW-DF2 single points on a crystal at several volumes in VASP, 2 runs (1 to 2 atoms): 359 to 495 s each on 16 vCPUs (AMD EPYC).", "RPBE single points on a crystal at several volumes in VASP, 2 runs (1 to 2 atoms): 32 to 35 s each on 16 vCPUs (AMD EPYC).", "BEEF-vdW single points on a crystal at several volumes in VASP, 2 runs (1 to 2 atoms): 226 to 449 s each on 16 vCPUs (AMD EPYC, Intel Xeon).", "r²SCAN+rVV10 single points on a crystal at several volumes in VASP, 2 runs (1 to 2 atoms): 80 to 168 s each on 16 vCPUs (AMD EPYC).", "a search with the learned potential PET-MAD, 4 runs (48 atoms): 37 to 60 s each on 16 vCPUs (AMD EPYC, Intel Xeon).", "rev-vdW-DF2 relaxation of a slab in VASP, with the learned potential PET-MAD choosing the steps, 5 runs (48 atoms): 438 to 837 s each on 16 vCPUs (AMD EPYC, Intel Xeon).", "rev-vdW-DF2 single point on a slab in VASP, with Bader's charges by critic2, 4 runs (48 atoms): 439 to 576 s each on 16 vCPUs (AMD EPYC).", "RPBE, BEEF-vdW and r²SCAN+rVV10 single points on a slab in VASP, 4 runs (48 atoms): 1,689 to 2,862 s each on 16 vCPUs (AMD EPYC, Intel Xeon).", "rev-vdW-DF2 test for spin in VASP, 4 runs (48 atoms): 1,022 to 1,560 s each on 16 vCPUs (AMD EPYC, Intel Xeon)."]}